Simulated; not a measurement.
{"formula": "GdLuO3", "space_group": "Pnma", "property": "surface energy and band edges", "of": {"face": "(0 0 1)", "termination": "2 O, with O at 0.26 Å beneath it as cut"}, "method": {"name": "r²SCAN on a slab, with HSE06 for the band edges that are marked so", "program": "dft", "known_error": "Magnets with a gap are untested, and on ten faces of other crystals ionisation energies were on average 0.8 eV too low in r²SCAN and 0.4 eV off in HSE06, and up to 1.7 and 1.1 too low."}, "notes": ["The slab was started in the crystal's magnetic order, and no other was tried at the face.", "The band edges are the crystal's own, and leave out the face's states in the gap.", "The moments are sizes, for each element's outermost atoms, however deep those lie. Each is within a sphere whose radius is about 0.4 of its atom's shortest bond, so a change in that bond at the face changes the value by that alone.", "The cut breaks 12.3 Gd–O (2.26 to 2.66 Å) and 8.2 Lu–O (2.18 Å) bonds per nm², for the two new faces together.", "The slab's atoms weren't shaken in DFT, so any distortion that orders the orbitals at the face may have been missed. In our tests with a U on six faces whose ions have a choice of orbitals, shaking lowered two surface energies, by 12 and 23%.", "The slab is bare and stoichiometric. A learned potential (PET-OMat, with Tb for Gd) chose its cut and starting positions, from which r²SCAN relaxed it, with its middle held. A reconstruction may have been missed.", "The remaining notes are on the crystal's structure and ground state.", "The gap in r²SCAN is typically 20 to 30% too narrow, by our tests.", "r²SCAN can choose the wrong magnetic order, or give one to a crystal that really has none."], "caution": "The crystal's structure or ground state is in some doubt; see the notes after the results.", "structure": {"cell": {"a": 5.905, "b": 8.263, "c": 5.632}, "sites": [["Gd", "4c", 0.0563, 0.25, 0.4805], ["Lu", "4a", 0, 0, 0], ["O", "4c", 0.4319, 0.25, 0.6406], ["O", "8d", 0.191, 0.5742, 0.6874]], "relaxed_in": "r²SCAN", "starting_structure": "a calculated one from the Materials Project", "slab": {"atoms": 120, "thickness_A": 16.9, "surface_cell": {"a": 10.16, "b": 10.16, "gamma": 71.1}}}, "values": {"surface_energy_J_per_m2": 1.39, "ionisation_energy_eV": 5.55, "electron_affinity_eV": 1.23, "ionisation_energy_hse06_eV": 6.42, "electron_affinity_hse06_eV": 0.34, "gap_at_face_eV": 3.64, "empty_surface_states_below_conduction_bottom_eV": 0.68, "tensile_surface_stress_averaged_over_directions_N_per_m": 2.7, "outer_atoms_move_out_from_slab_middle_A": {"O": {"least": -0.43, "greatest": -0.21}}, "moment_within_spheres_of_topmost_atoms_μB": {"Gd": 6.82}, "their_moment_within_spheres_in_the_crystal_μB": {"Gd": 6.85}}, "ground_state": {"method": "r²SCAN", "program": "dft", "energy_above_hull_meV_per_atom": 46, "magnetic_order": "antiferromagnetic"}, "notes_on_the_results": {"notes": ["Relaxing forms new Gd–O bonds of 2.28 Å in place of severed ones, and doubles the face's cell.", "The remaining notes are on the crystal's structure and ground state.", "Another structure of this formula, one built by analogy with a form of GdErO₃, in space group C2, lies 35 meV per atom below the crystal."]}, "run_times": {"this_property": ["The learned potential PET-OMat, first guess at the structure, which DFT may not use (20 atoms): 11 s on 4 vCPUs (AMD EPYC).", "The learned potential PET-OMat, screening and relaxations of candidate slabs, 6 runs: from 81 s (at most 96 atoms, 1 face) to 8.3 min (at most 96 atoms, 12 faces) on 16 vCPUs (AMD EPYC), summing to 24 min.", "r²SCAN relaxation in a fixed cell (40 atoms, 6 k-points, spin-polarised, cell with vacuum, 5 steps): 42 s on 16 vCPUs (AMD EPYC).", "r²SCAN relaxation in a fixed cell (80 atoms, 4 k-points, spin-polarised, cell with vacuum, 8 steps): 8 s on one H100 GPU.", "r²SCAN single point, 2 runs (spin-polarised): 44 s (20 atoms, 60 k-points) and 3.6 min (40 atoms, 12 k-points, cell with vacuum) on 4 vCPUs (Intel Xeon).", "r²SCAN single point (80 atoms, 4 k-points, spin-polarised, cell with vacuum): 5 s on one H100 GPU.", "r²SCAN single point (40 atoms, 20 k-points, spin-polarised): 21 s on 16 vCPUs (AMD EPYC).", "r²SCAN relaxation in a fixed cell, 4 runs (spin-polarised, cell with vacuum): from 80 s (60 atoms, 6 k-points, 8 steps) to 4.8 min (120 atoms, 4 k-points, 9 steps) on 16 vCPUs (AMD EPYC), summing to 11 min.", "r²SCAN single point, 9 runs (spin-polarised): from 41 s (60 atoms, 6 k-points, cell with vacuum) to 25 min (60 atoms, 100 k-points, cell with vacuum) on 16 vCPUs (AMD EPYC), summing to 39 min.", "r²SCAN single point, 3 runs (spin-polarised): from 47 s (20 atoms, 40 k-points) to 2.0 min (40 atoms, 6 k-points, cell with vacuum) on 4 vCPUs, summing to 3.8 min.", "r²SCAN single point with band energies, 3 runs (spin-polarised, cell with vacuum): from 2.8 min (60 atoms, 12 k-points, bands at 22 k-points) to 7.4 min (100 atoms, 8 k-points, bands at 18 k-points) on 16 vCPUs (AMD EPYC), summing to 15 min.", "r²SCAN single point with band energies, 2 runs (20 atoms, bands at 1 k-point, spin-polarised): 21 s (24 k-points) and 28 s (36 k-points) on 4 vCPUs (AMD EPYC).", "HSE06 single point with band energies (20 atoms, 24 k-points, bands at 1 k-point, spin-polarised): 61 s on 16 vCPUs (AMD EPYC).", "HSE06 single point, 3 runs (spin-polarised, cell with vacuum): from 2.1 min (40 atoms, 6 k-points) to 9.8 min (80 atoms, 4 k-points) on 16 vCPUs (AMD EPYC), summing to 18 min.", "Together these used 30 vCPU-hours and 13 s of an H100.", "These runs were for 4 cuts of its faces together."]}}